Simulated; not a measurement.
{"material": "amorphous Hf₅₅La₃₇Si₈ oxide", "family": "amorphous high-κ oxides", "design": {"base": "Hf", "second": "La", "second_percent": 37, "third": "Si", "third_percent": 8, "fourth": null, "fourth_percent": 0, "nitrogen": 0}, "nominal_atomic_percent": {"Hf": 19.54, "La": 13.14, "O": 64.48, "Si": 2.84}, "method": "One cell of this glass, which learned potentials quenched from the melt and DFT then relaxed. One cell's values scatter about the glass's. Springs kept the hot anions from pairing. So fast a quench leaves more disorder than a real glass has, and the composition may really crystallise or unmix. VASP then calculated the cells in r²SCAN+rVV10 at one k-point, without spin. A cell counts as relaxed if no force is over 0.15 eV/Å. A learned potential proposes how the ions follow a strain or a field, and directions in which it slides are pinned. That can leave one cell's modulus a fifth too high. The moduli are Voigt's averages, an upper bound. Neighbours are counted within 1.32 times the cation's usual distance to its three nearest anions, and their means are over the cations. The mean bond length averages each kind of bond's median. The formation energy is from the elements' crystals and molecules, whose runs had their own cutoff and k-meshes, with no correction. The electrons' responses are plain r²SCAN's. The spectrum is of independent electrons on a finer mesh, with the empty bands raised by HSE06's shift. Tauc's line is fitted where α is 30,000 to 200,000 per cm, and no gap is given where it ends well below the cells' lowest transitions. The index is at 633 nm, from ε∞ in a finite field, with that spectrum's dispersion.", "check_against_measurements": {"summary": "Against measurements on dense films and bulk glasses of oxides and oxynitrides, this method's mean error, and its root-mean-square error in a change, were: density 1% low and 5% (45 cases); Young's modulus 18% low and 21% (29 cases); index 1% high and 3% (34 cases); dielectric constant κ 3% low and 37% (76 cases); Tauc gap 13% low and 23% (31 cases, and 1 with no value). Over amorphous materials of all sorts, they were 1% high and 2% for 50 bond lengths, and 1% high and 13% for 53 coordination numbers. No formation energy or thermal conductivity was compared.", "properties": {"density": {"bar": "met", "least_change_taken_as_resolved": "12%"}, "Young's modulus": {"bar": "missed, with an error in a change of 21% (23% among films), against a bar of 11% and 64% for predicting no change", "least_change_taken_as_resolved": "26%"}, "refractive index": {"bar": "missed, with an error in a change of 4.1% among films, against a bar of 3.5% and 19% for predicting no change", "least_change_taken_as_resolved": "7%"}, "dielectric constant κ": {"bar": "missed, with an error in a change of 37% (45% among films), against a bar of 15% and 90% for predicting no change", "least_change_taken_as_resolved": "57%"}, "Tauc gap": {"bar": "missed, with an error in a change of 23%, against a bar of 9% and 39% for predicting no change", "least_change_taken_as_resolved": "26%"}, "mean bond length": {"bar": "missed, with an error in a change of 2.7% among films, against a bar of 2% and 22% for predicting no change", "least_change_taken_as_resolved": "4%"}, "mean coordination number": {"bar": "missed, with an error in a change of 13% (15% among films), against a bar of 10% and 69% for predicting no change", "least_change_taken_as_resolved": "17%"}}}, "known_limit": "In the comparison with measurements, five of nine films with much La or Zr had a calculated κ of 1.6 to 1.8 times the measured one, though two of LaLuO₃ had a third too little. So a rise in κ that comes from adding either may not be real.", "atoms_in_the_cell": {"Hf": 20, "La": 14, "O": 67, "Si": 3}, "density_g_per_cm3": 7.706, "youngs_modulus_gpa": 121.063, "mean_coordination": 6.568, "mean_bond_length_angstrom": 2.255, "formation_energy_ev_per_atom": -3.729, "bulk_modulus_gpa": 107.438, "shear_modulus_gpa": 46.13, "failures": [], "structure_from_the_learned_potential": {"cubic_cell_side_angstrom": 11.312, "positions_angstrom": {"Hf": [[10.249, 5.557, 9.787], [3.602, 1.531, 3.216], [7.63, 5.444, 1.078], [0.163, 6.495, 1.615], [7.103, 9.326, 5.718], [11.062, 0.35, 9.615], [3.595, 4.13, 6.102], [3.127, 11.055, 0.653], [5.64, 6.379, 3.526], [2.786, 1.765, 9.216], [2.429, 4.968, 9.355], [2.634, 4.854, 3.249], [7.952, 6.307, 6.639], [6.033, 1.278, 0.678], [9.001, 2.689, 10.971], [4.861, 9.853, 9.453], [9.529, 10.755, 0.857], [7.966, 0.484, 8.074], [6.118, 3.105, 4.165], [4.319, 3.801, 0.57]], "La": [[4.225, 7.046, 0.323], [6.292, 3.891, 8.64], [9.605, 4.059, 3.654], [8.045, 8.334, 9.629], [9.099, 7.946, 3.451], [1.002, 2.77, 0.765], [1.48, 8.478, 9.362], [4.826, 0.636, 6.45], [4.492, 7.46, 6.743], [0.769, 1.928, 6.086], [6.323, 9.537, 1.748], [1.06, 10.435, 3.664], [0.264, 6.174, 6.378], [9.01, 0.523, 4.405]], "O": [[6.82, 10.323, 8.871], [4.07, 0.302, 8.731], [4.091, 5.915, 4.795], [7.506, 11.221, 6.18], [5.528, 3.524, 6.089], [9.173, 3.664, 9.042], [6.933, 2.474, 10.678], [5.855, 5.066, 0.022], [11.235, 6.92, 10.987], [0.287, 8.576, 7.14], [4.063, 3.642, 9.53], [10.76, 2.086, 4.109], [8.145, 4.233, 6.774], [2.697, 4.9, 0.136], [4.534, 8.053, 2.805], [2.994, 2.522, 7.179], [6.814, 7.253, 5.004], [9.511, 6.155, 5.142], [2.849, 3.189, 2.071], [6.166, 5.918, 7.544], [4.595, 0.109, 2.113], [11.157, 10.929, 5.73], [8.403, 3.592, 1.367], [3.906, 1.792, 11.294], [1.749, 4.536, 5.113], [7.493, 9.73, 3.736], [7.982, 2.515, 4.235], [10.789, 3.953, 6.822], [7.747, 0.43, 1.302], [1.407, 3.221, 9.715], [9.922, 10.437, 8.056], [5.486, 2.698, 2.025], [6.837, 7.137, 1.968], [2.528, 9.425, 1.975], [1.67, 0.612, 10.646], [0.65, 5.835, 8.674], [9.364, 6.479, 8.118], [5.389, 1.242, 4.322], [1.987, 0.716, 2.077], [6.494, 1.723, 7.933], [8.438, 6.08, 10.683], [10.447, 1.346, 0.338], [0.659, 4.721, 2.496], [3.103, 5.522, 7.457], [8.396, 9.161, 0.618], [9.388, 1.808, 7.072], [3.882, 3.382, 4.19], [5.836, 8.262, 10.435], [5.196, 9.628, 5.942], [9.513, 6.041, 2.057], [2.27, 6.81, 2.339], [9.082, 0.937, 9.745], [6.957, 4.872, 3.355], [4.429, 5.305, 2.19], [11.237, 8.029, 2.777], [3.598, 8.899, 8.194], [5.278, 10.877, 11.203], [2.592, 0.776, 4.764], [3.2, 9.425, 10.751], [2.921, 6.856, 9.847], [10.867, 10.035, 10.688], [7.407, 8.185, 7.355], [1.075, 0.846, 8.201], [10.15, 10.557, 2.669], [10.516, 4.098, 11.164], [2.369, 8.523, 4.467], [9.38, 9.122, 5.677]], "Si": [[2.901, 8.206, 3.003], [10.541, 9.732, 6.682], [9.38, 3.395, 7.392]]}}, "structure_relaxed_by_dft": {"cubic_cell_side_angstrom": 11.286, "positions_angstrom": {"Hf": [[10.202, 5.537, 9.772], [3.608, 1.532, 3.209], [7.613, 5.427, 1.096], [0.161, 6.475, 1.599], [7.068, 9.312, 5.692], [11.044, 0.37, 9.6], [3.599, 4.136, 6.086], [3.119, 11.029, 0.644], [5.63, 6.372, 3.509], [2.796, 1.757, 9.189], [2.406, 4.948, 9.324], [2.628, 4.839, 3.235], [7.936, 6.301, 6.608], [6.025, 1.278, 0.68], [8.98, 2.675, 10.963], [4.856, 9.816, 9.434], [9.518, 10.721, 0.855], [7.944, 0.479, 8.061], [6.119, 3.099, 4.161], [4.323, 3.792, 0.565]], "La": [[4.212, 7.022, 0.31], [6.298, 3.904, 8.629], [9.613, 4.058, 3.659], [8.04, 8.303, 9.6], [9.083, 7.949, 3.425], [1.02, 2.757, 0.763], [1.454, 8.465, 9.351], [4.806, 0.659, 6.432], [4.46, 7.457, 6.709], [0.769, 1.925, 6.077], [6.3, 9.517, 1.726], [1.065, 10.427, 3.667], [0.291, 6.154, 6.378], [8.984, 0.518, 4.4]], "O": [[6.804, 10.295, 8.858], [4.06, 0.286, 8.708], [4.081, 5.904, 4.777], [7.473, 11.201, 6.169], [5.521, 3.499, 6.08], [9.152, 3.649, 9.019], [6.907, 2.498, 10.672], [5.845, 5.063, 0.016], [11.191, 6.923, 10.951], [0.285, 8.55, 7.127], [4.053, 3.643, 9.486], [10.761, 2.065, 4.088], [8.12, 4.229, 6.754], [2.678, 4.864, 0.133], [4.523, 8.038, 2.802], [2.992, 2.528, 7.173], [6.807, 7.247, 4.976], [9.502, 6.148, 5.133], [2.859, 3.176, 2.073], [6.125, 5.903, 7.484], [4.603, 0.124, 2.089], [11.128, 10.906, 5.72], [8.396, 3.578, 1.388], [3.887, 1.796, 11.254], [1.745, 4.507, 5.096], [7.457, 9.724, 3.713], [7.983, 2.521, 4.245], [10.758, 3.942, 6.78], [7.751, 0.442, 1.284], [1.387, 3.189, 9.685], [9.88, 10.404, 8.04], [5.473, 2.694, 2.034], [6.82, 7.124, 1.963], [2.523, 9.417, 1.978], [1.675, 0.598, 10.626], [0.626, 5.807, 8.666], [9.323, 6.47, 8.11], [5.399, 1.235, 4.297], [1.99, 0.718, 2.079], [6.478, 1.726, 7.951], [8.402, 6.058, 10.66], [10.432, 1.331, 0.337], [0.658, 4.698, 2.48], [3.02, 5.54, 7.41], [8.386, 9.126, 0.632], [9.375, 1.789, 7.06], [3.886, 3.377, 4.187], [5.833, 8.238, 10.421], [5.163, 9.629, 5.947], [9.49, 6.031, 2.035], [2.27, 6.793, 2.322], [9.051, 0.935, 9.734], [6.941, 4.861, 3.339], [4.424, 5.29, 2.179], [11.232, 8.003, 2.775], [3.567, 8.86, 8.194], [5.267, 10.861, 11.159], [2.603, 0.786, 4.77], [3.202, 9.38, 10.745], [2.892, 6.822, 9.83], [10.85, 10.009, 10.652], [7.364, 8.167, 7.332], [1.084, 0.815, 8.18], [10.129, 10.506, 2.674], [10.49, 4.085, 11.147], [2.362, 8.492, 4.468], [9.34, 9.105, 5.664]], "Si": [[2.889, 8.188, 2.995], [10.506, 9.706, 6.669], [9.354, 3.382, 7.369]]}}, "run_times": ["melt and quench on the learned potential PET-MAD-S 1.6 (with VASP's single points, to correct its pressure), 6 runs (96 to 104 atoms): 6,427 to 9,553 s each on 4 vCPUs (AMD EPYC).", "r²SCAN+rVV10 relaxation in VASP, 6 runs (96 to 104 atoms): 455 to 2,980 s each on 16 vCPUs (AMD EPYC).", "r²SCAN response to a field in VASP, 4 runs (96 to 104 atoms): 1,336 to 5,346 s each on 16 vCPUs (AMD EPYC, Intel Xeon).", "r²SCAN+rVV10 force constants in VASP, 4 runs (96 to 104 atoms): 1,052 to 1,896 s each on 16 vCPUs (AMD EPYC, Intel Xeon).", "r²SCAN+rVV10 elastic constants in VASP, 6 runs (96 to 104 atoms): 1,514 to 2,636 s each on 16 vCPUs (AMD EPYC, Intel Xeon).", "HSE06 levels in VASP, 4 runs (96 to 104 atoms): 315 to 483 s each on 16 vCPUs (AMD EPYC).", "r²SCAN optical spectrum in VASP, 4 runs (96 to 104 atoms): 986 to 1,179 s each on 16 vCPUs (AMD EPYC)."]}